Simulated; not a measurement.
{"formula": "NbSe2", "space_group": "P6_3/mmc", "property": "pair of antisites", "of": {"defect": "Nb and Se on each other's sites", "charge": 0}, "method": {"name": "r²SCAN+rVV10 supercell, relaxed in a fixed cell", "program": "dft", "known_error": "It wasn't checked against measurement; in our tests larger cells changed it by up to 0.52 eV, and may change it by more where the two atoms aren't neighbours or leave their sites."}, "notes": ["An element's sites are numbered in the order in which the structure lists them.", "The remaining notes are on the crystal's structure and ground state.", "r²SCAN+rVV10 can give a metal moments that are too large, or that the real one lacks, and can choose the wrong order."], "caution": "The crystal's structure or ground state is in some doubt; see the notes after the results.", "values": {"energy_to_exchange_two_nearby_atoms_eV": null}, "structure": {"cell": {"a": 3.481, "c": 25.187}, "sites": [["Nb", "2a", 0, 0, 0], ["Nb", "2b", 0, 0, 0.25], ["Se", "4f", "1/3", "2/3", 0.0655], ["Se", "4f", "1/3", "2/3", 0.6842]], "relaxed_in": "r²SCAN+rVV10", "starting_structure": "a calculated one from the Materials Project"}, "ground_state": {"method": "r²SCAN+rVV10", "program": "dft", "energy_above_hull_meV_per_atom": 21, "magnetic_order": "antiferromagnetic"}, "notes_on_the_results": {"notes": ["Its energy isn't settled. The crystal itself has a lower form, into which the defect lets it relax. With both atoms back on their own sites, the supercell of 144 atoms relaxes to 3 meV per atom under the crystal, or 0.41 eV in all. There Nb has moved furthest, by 0.20 Å, and to within 0.1 Å the space group is Pmc2_1. In a metal, so small a gain may come from the sampling of k-points. It changes the moments of atoms over 5.0 Å away by up to 0.5 μB, so the supercell has left the crystal's magnetic state. A pair that lies 0.57 eV above the cheapest fails a check. The crystal itself has a lower form, into which the defect lets it relax. With both atoms back on their own sites, the supercell of 144 atoms relaxes to 3 meV per atom under the crystal, or 0.42 eV in all. There Nb has moved furthest, by 0.20 Å, and to within 0.1 Å the space group is Pmmn. In a metal, so small a gain may come from the sampling of k-points. In a supercell of 144 atoms that repeats every 10.4 Å, the calculation gave 5.15 eV for the exchange of Nb2–Se1 (5.06 Å). The swap is set against the supercell relaxed without it, which lies 0.41 eV under the undistorted crystal. The cell's net moment changed by 1.15 μB. A lone swap's energy in this crystal may be very different, so nothing here counts as a value. A learned potential (PET-OMat) gave DFT its first guess. Nb1–Se1 (2.60 Å), another Nb1–Se1 (2.60 Å), Nb2–Se2 (2.60 Å), Nb2–Se2 (2.61 Å), another Nb2–Se2 (2.60 Å) and another Nb2–Se2 (2.61 Å) don't count, since on relaxing one of the two atoms goes back to its own site. But the exchange of Nb1–Se1 (2.60 Å) then leaves another defect, with an atom of Nb 3.0 Å from the nearest Nb site. That takes only about 2.6 eV, on the relaxation's k-points and with no further check, so the crystal may disorder more easily than its swap suggests.", "The remaining notes are on the crystal's structure and ground state.", "The crystal lies 21 meV per atom above another structure of this formula, a measured one (COD 1539310) in space group P6_3/mmc too but with its atoms arranged differently.", "In its magnetic order, a distortion shifts atoms by up to 0.01 Å, which is averaged out in the structure that is given."]}, "run_times": {"this_property": ["Choice of a supercell, 2 runs: 1 to 2 s each on 16 vCPUs (AMD EPYC).", "The learned potential PET-OMat, relaxations of a supercell with an antisite pair, 2 runs (144 atoms): 2.6 min (7 defect positions) and 2.9 min (12 defect positions) on 16 vCPUs (AMD EPYC).", "r²SCAN+rVV10 relaxation in a fixed cell (144 atoms, 8 k-points, spin-polarised, 13 steps): 28 min on 32 vCPUs (Intel Xeon).", "r²SCAN+rVV10 relaxation in a fixed cell, 27 runs (144 atoms, 8 k-points, spin-polarised): from 4.7 min (6 steps) to 76 min (24 steps) on 16 vCPUs, summing to 13 h.", "r²SCAN+rVV10 single point, 45 runs (spin-polarised): from 26 s (48 atoms, 24 k-points) to 20 min (144 atoms, 8 k-points) on 16 vCPUs, summing to 7.0 h.", "r²SCAN+rVV10 single point, 4 runs (144 atoms, 48 k-points, spin-polarised): 27 to 46 min each on 32 vCPUs (Intel Xeon), summing to 2.3 h.", "Together these used 405 vCPU-hours.", "Its runs, timed or not, include those on the perfect crystal."]}}